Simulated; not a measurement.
{"property": "binding of a point defect to a dislocation", "host": "GaN", "host_structure": "wurtzite", "dislocation": "threading mixed (a+c) dislocation", "burgers_vector": "1/3⟨11-23⟩, 6.08 Å long", "line": "[0001]", "glide_plane": "{1-100}", "form": "a bonding from a further search, split or spread over 8 Å", "defect": "interstitial Mg", "series": ["Interstitials at the threading mixed (a+c) dislocation in GaN, by defect", "Interstitial Mg at the dislocations of GaN, by dislocation"], "definition": "The defect's energy in the perfect crystal less that at its best place found at the core, each over the same cell without it, so that a positive value means attraction. The defect is defined by the atoms added and removed, and may take any shape. The main value has the Fermi level at the middle of each method's own gap, and on each side the charge that HSE06 makes stable there, among those found. The cores' own bands keep their filling.", "cell": "A periodic cell of 672 atoms, 10.4 Å long along the line, has two straight dislocations of opposite sign. Each lies 17 Å from the nearest other, and the cell was strained to cancel its mean stress, except along the line. One dislocation takes the defect.", "method": "Plane-wave PAW DFT in our DFT code, at 0 K, with no vibrations or spin–orbit coupling. Every run has a cutoff of 330 eV (the middle of its fade, and below the program's default for many elements) and Gaussian smearing of 0.01 eV. r²SCAN relaxed the structures, at its own lattice. The values in HSE06 and a dielectric-dependent r²SCAN hybrid (18.4% exact exchange, which is 1/ε∞ in r²SCAN) are single points on those. Each supercell's energy follows our DFT code's search for lower electronic states, magnetic ones included. The reference is a perfect supercell of 672 atoms with the same length along the line. Forces are under 0.02 eV/Å, at the k-point (¼, ¼, ¼). Charged cells have Kumagai and Oba's correction, with r²SCAN's static permittivity (a mean of 9.9), and the two cells are aligned by the potential at the atoms farthest from the cores. A charge counts only where our own test finds its carriers bound to the defect, and not spread through the cell or along a core. A carrier that only a hybrid's own relaxation would trap is missed.", "search": "At the core the learned potential PET-MAD made 96 relaxations, from unlike hollows and other places and from random leaps. At each charge of the main search another learned potential relaxed 76 starts. In 248 more in all, the interstitial had changed places with a near atom. DFT relaxed 37 structures: the lowest of those, and at other charges its own lowest and some with a bond opened. The perfect crystal was searched likewise, with 3 in DFT.", "known_errors": "This kind of calculation missed its small check against measurements. In Si, r²SCAN binds neutral O 44% and neutral B 90% more strongly than measured, and neutral Au 53% more weakly, though measurements average over sites. A weaker check of sites, mostly against images of nitride alloys, passed with 9 of 10: in eight cases in GaN, AlN and diamond (four from one experiment) r²SCAN puts the solute on the observed side of the core, as its size alone would, and in GaN it picks the dislocation that gathers more Al, but not the one that gathers more Mg. Binding energies in other hosts, and the charge levels, are unchecked. In 15 repeats, a cell with 1.8 times the atoms changed r²SCAN's binding by 0.025 eV (3%) on average, and by up to 0.08 eV (20%) for a charged dopant in GaAs. In 5, a longer line changed it by 0.016 eV (1%) on average. In 29 random cases, two searches from different seeds, one twice as wide and neither with exchanges of atoms, gave main values within 0.05 eV in 25. For a vacancy and an interstitial in SiC they differed by 0.6 and 0.7 eV (19 and 66%). In 6 cases the energy at some charge differed by over 0.1 eV, so the other charges and the levels are less sure. On 67 bindings in 14 semiconductors, r²SCAN in VASP differed by 0.024 eV (2%) on average, and at most by 0.18 eV (43%), for Cu in InP. That leaves out five in which VASP ended in another spin state, and those in which it gave no value. In 58 tests of r²SCAN, PBEsol and RPBE on small cells, these settings gave forces within 0.5% of those at 600 eV with the default cores.", "doubts": ["Some of these results are doubtful; see the notes after them."], "charge": {"at_the_core": 0, "in_the_perfect_crystal": 2}, "binding_energy_eV": {"r²SCAN": 4.61, "HSE06": 4.38, "dielectric-dependent r²SCAN hybrid": 4.76}, "by_charge": {"+2": {"r²SCAN at the core": "3 N at 1.95–2.04 Å, 0.0 μB", "r²SCAN in the perfect crystal": "6 N + 3 Ga at 2.04–2.38 Å, 0.0 μB", "binding_eV": {"r²SCAN": 3.49, "HSE06": 3.62}}, "+1": {"r²SCAN at the core": "4 N at 2.09–2.30 Å, 1.0 μB", "r²SCAN in the perfect crystal": "leaves electrons in a band"}, "0": {"r²SCAN at the core": "4 N at 2.10–2.31 Å, 0.0 μB", "r²SCAN in the perfect crystal": "leaves electrons in a band"}, "−1": {"r²SCAN at the core": "4 N at 2.11–2.33 Å, 1.0 μB, but not stable while the clean core is neutral, so the core itself may hold these carriers", "r²SCAN in the perfect crystal": "not calculated"}, "−2": {"r²SCAN at the core": "4 N at 2.01–2.16 Å, 0.0 μB, but not stable while the clean core is neutral, so the core itself may hold these carriers", "r²SCAN in the perfect crystal": "not calculated"}}, "charge_levels": {"about": "Transitions between the charges that count, in eV above the perfect crystal's valence edge, so with no shallow, hydrogen-like ones. HSE06 has only the charges that r²SCAN makes stable in or near its gap, at the core or in the crystal. The core's are given only within the window in which the clean core stays neutral, as judged by the clean array's bands and by opening or forming a bond to trap two carriers, with like trials of one.", "r²SCAN": {"crystal's_gap": 2.37, "in_the_perfect_crystal": "none found", "at_the_core": {"+2/+1": 0.54, "+1/0": 0.72}}, "HSE06": {"crystal's_gap": 3.21, "in_the_perfect_crystal": "none found", "at_the_core": {"+2/0": 1.23}}}, "by_place": {"about": "r²SCAN's binding at each unlike place that it relaxed, with the charge +2 there and in the perfect crystal.", "columns": ["x from the core's middle (Å)", "y", "the clean site's volume (% over the crystal's)", "nearest atoms", "binding (eV)"], "rows": [[0.0, -2.6, 11.0, "3 N at 1.95–2.04 Å", 3.49], [0.2, -2.5, 11.0, "3 N + 1 Ga at 2.01–2.51 Å", 3.35], [-1.4, -3.0, 9.9, "4 N at 2.08–2.30 Å", 3.33], [0.9, -4.2, 8.8, "3 N at 1.98–2.02 Å", 3.15], [-2.0, -2.8, 7.8, "3 N at 1.94–2.22 Å", 3.04], [0.8, -2.1, 6.9, "4 N + 1 Ga at 2.01–2.48 Å", 2.92], [-0.1, -1.9, 5.9, "4 N + 1 Ga at 2.10–2.49 Å", 2.7], [-1.4, 0.8, -2.1, "4 N + 1 Ga at 2.02–2.46 Å"]]}, "structures_in_r²SCAN": {"about": "Of the main states. Atoms are given in Å from the guest, with z along the line, and at the core y normal to {1-100}. The crystal's nearest neighbours are 1.95 Å apart. An interstitial's clean site is the six nearest atoms of the clean cell. A Löwdin charge depends on its basis, and suits only a comparison of the two places.", "clean_core": {"period_ang": 5.18, "in_5.18_ang_of_line": {"rings_of_3_4_5_or_7_atoms": {"4": 2}, "atoms_without_their_four_usual_neighbours": {"Ga bonded to 3 N": 2, "N bonded to 3 Ga": 2}}, "shortest_and_longest_bonds_ang": {"Ga–N": [1.84, 2.31]}, "least_and_greatest_bond_angle_deg": [81, 143]}, "at_the_core": {"ang_from_the_core's_middle": 3.3, "side": "away from the extra half-plane (stretched)", "clean_site's_Voronoi_volume_percent_over_the_crystal's": 9.9, "electron's_potential_energy_at_the_clean_site_over_the_far_atoms'_eV": -0.04, "nearest_atoms": "4 N at 2.10–2.31 Å", "host_atoms_that_moved_over_0.3_bonds": 6, "Lowdin_charge_e": 1.62, "moment_added_to_the_cell_muB": 0.0, "atoms": ["Mg 0.00 0.00 0.00", "N -0.07 -0.08 2.09", "N -1.73 -1.00 -0.64", "N 2.03 -0.88 0.15", "N -0.62 1.91 -1.15", "Ga -0.56 1.83 2.13", "Ga 2.33 -0.93 -1.73", "Ga 0.76 3.03 -0.67", "Ga -1.56 -2.81 0.16", "Ga -1.73 -1.00 2.52", "Ga -1.79 -0.96 -2.59", "N 0.76 2.95 1.27", "Ga 1.78 -2.76 0.65", "Ga -3.38 -0.08 -0.19"]}, "in_the_perfect_crystal": {"nearest_atoms": "6 N + 3 Ga at 2.04–2.38 Å", "host_atoms_that_moved_over_0.3_bonds": 0, "Lowdin_charge_e": 1.74, "moment_added_to_the_cell_muB": 0.0, "charge_correction_eV": 0.22, "atoms": ["Mg 0.00 0.00 0.00", "N 1.57 0.90 0.94", "N 0.00 -1.81 0.94", "N -1.57 0.90 0.94", "Ga 1.79 1.03 -1.11", "Ga 0.00 -2.07 -1.11", "Ga -1.79 1.03 -1.11", "N 1.55 -0.90 -1.57", "N 0.00 1.79 -1.57", "N -1.55 -0.90 -1.57", "Ga 1.69 -0.98 1.70", "Ga 0.00 1.95 1.70", "Ga -1.69 -0.98 1.70"]}}, "notes_on_the_results": {"doubts": ["Atoms over two bonds from the defect moved by up to 2.2 Å, so the core has shifted or been rebuilt, and the value holds for one defect in each 10 Å of line."]}, "run_times": ["r²SCAN relaxation of the host alone in the dipole's cell, with a search for lower electronic states, in our DFT code (672 atoms): 1,044 s on 32 vCPUs (AMD EPYC).", "a search of a defect's sites and shapes, with the learned potential PET-MAD, 2 runs (672 atoms): 348 to 608 s each on 16 vCPUs (AMD EPYC).", "r²SCAN relaxation of the defect in the dipole's cell, with a search for lower electronic states, in our DFT code, 14 runs (673 atoms): 876 to 3,751 s each on 32 vCPUs (AMD EPYC, AMD EPYC 9755, Intel Xeon).", "relaxations with a learned potential, and not DFT, 13 runs (673 atoms): 9 to 49 s each on one shared H100.", "r²SCAN relaxation of the defect in the dipole's cell, with a search for lower electronic states, in our DFT code, 23 runs (673 atoms): 42 to 307 s each on one H100.", "r²SCAN relaxation of the host after the guest has left, in the dipole's cell, with a search for lower electronic states, in our DFT code, 9 runs (672 atoms): 47 to 64 s each on one H100.", "HSE06 single point of the defect in the dipole's cell, with a search for lower electronic states, in our DFT code, 4 runs (673 atoms): 90 to 92 s each on one H100.", "HSE06 single point of the host alone in the dipole's cell, with a search for lower electronic states, in our DFT code (672 atoms): 86 s on one H100.", "r²SCAN relaxation of carriers that the clean core traps, in the dipole's cell, with a search for lower electronic states, in our DFT code, 10 runs (672 atoms): 954 to 6,471 s each on 32 vCPUs (AMD EPYC, Intel Xeon).", "r²SCAN relaxation of the host after the guest has left, in the dipole's cell, with a search for lower electronic states, in our DFT code (672 atoms): 1,127 s on 32 vCPUs (AMD EPYC).", "HSE06 single point of carriers that the clean core traps, in the dipole's cell, with a search for lower electronic states, in our DFT code, which lacked memory, which ended unfinished: 1,293 s on 60 vCPUs (Intel Xeon).", "HSE06 single point of carriers that the clean core traps, in the dipole's cell, with a search for lower electronic states, in our DFT code (672 atoms): 4,823 s on 32 vCPUs (Intel Xeon).", "dielectric-dependent r²SCAN hybrid single point of the defect in the dipole's cell, with a search for lower electronic states, in our DFT code (673 atoms): 111 s on one H100.", "dielectric-dependent r²SCAN hybrid single point of the host alone in the dipole's cell, with a search for lower electronic states, in our DFT code (672 atoms): 103 s on one H200.", "r²SCAN relaxation of the host alone in the perfect supercell, with a search for lower electronic states, in our DFT code (672 atoms): 531 s on 32 vCPUs (AMD EPYC).", "r²SCAN relaxation of the defect in the perfect supercell, with a search for lower electronic states, in our DFT code, 3 runs (673 atoms): 682 to 1,820 s each on 32 vCPUs (AMD EPYC).", "HSE06 single point of the defect in the perfect supercell, with a search for lower electronic states, in our DFT code (673 atoms): 89 s on one H100.", "HSE06 single point of the host alone in the perfect supercell, with a search for lower electronic states, in our DFT code (672 atoms): 81 s on one H100.", "dielectric-dependent r²SCAN hybrid single point of the defect in the perfect supercell, with a search for lower electronic states, in our DFT code (673 atoms): 117 s on one H100.", "dielectric-dependent r²SCAN hybrid single point of the host alone in the perfect supercell, with a search for lower electronic states, in our DFT code (672 atoms): 99 s on one H200."]}